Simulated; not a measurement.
{"formula": "K5TaO5", "space_group": "C2/c", "property": "band gap", "method": {"name": "HSE06, without phonons or spin–orbit coupling, but for the values that name the coupling", "program": "dft"}, "notes": ["HSE06's band edges were sought on its k-mesh, at points where the ground state's bands lie at or near their edges, and where its own levels pointed to a narrower gap. So a place that symmetry doesn't fix is usually taken from those bands, and is only rough.", "The change that spin–orbit coupling makes to the gap is from HSE06 made self-consistent with it.", "Coordinates of k are in the reciprocal axes of the conventional cell."], "structure": {"cell": {"a": 6.88, "b": 11.465, "c": 10.866, "beta": 108.07}, "sites": [["K", "4e", 0, 0.0641, 0.25], ["K", "8f", 0.108, 0.138, 0.5433], ["K", "8f", 0.1274, 0.404, 0.0948], ["Ta", "4e", 0, 0.652, 0.25], ["O", "4e", 0, 0.8195, 0.25], ["O", "8f", 0.1539, 0.3508, 0.6205], ["O", "8f", 0.2179, 0.4327, 0.8714]], "relaxed_in": "r²SCAN", "starting_structure": "a calculated one from the Open Quantum Materials Database"}, "values": {"band_gap_eV": 4.13, "gap_type": "indirect, but nearly direct", "valence_top_at": "near k = (0.55, 0.02, −0.58)", "conduction_bottom_at": "Γ", "least_direct_gap_eV": 4.14, "least_direct_gap_at": "Γ", "band_gap_with_spin_orbit_eV": 4.13, "least_direct_gap_with_spin_orbit_eV": 4.14}, "ground_state": {"method": "r²SCAN", "program": "dft", "energy_above_hull_meV_per_atom": 0, "band_gap_eV": 3.18, "band_gap_with_spin_orbit_eV": 3.18, "magnetic_order": "none"}, "notes_on_the_results": {"on_the_method": {"known_error": "In our tests on 35 oxides of early transition metals to which it gave over 4 eV, HSE06's gap was always wider than the measured one, mostly an edge of absorption, by 1.0 eV on average."}}, "run_times": {"this_property": ["HSE06 single point with band energies, 2 runs (22 atoms, 12 k-points): 14 s (bands at 6 k-points) and 26 s (bands at 1 k-point) on 16 vCPUs.", "HSE06+SOC single point with band energies (22 atoms, 12 k-points, bands at 1 k-point): 58 s on 32 vCPUs (Intel Xeon).", "Together these used 42 vCPU-minutes."]}}